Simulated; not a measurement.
{"formula": "Cs2Hg3I8", "space_group": "Cm", "property": "the gap and the moments in a hybrid functional", "method": {"name": "a hybrid functional, starting from the crystal as relaxed in r²SCAN+rVV10", "program": "dft", "settings": {"hybrid": "r2SCAN0"}, "run_in": "r²SCAN0", "as_run": ["The DFT code calculated the crystal as relaxed in r²SCAN+rVV10, with no atom moved, in r²SCAN0, which has 25% exact exchange at every range, with the rest of exchange and correlation from r²SCAN."], "in_general": "Bands and any moments are made self-consistent in the hybrid from the ground state's magnetic order, with atoms held and without spin–orbit coupling. The less a crystal screens, the more exact exchange it needs. In our tests against 125 nonmagnetic solids' measured gaps, HSE06 was mostly nearer where PBE0 gave under 5 eV, which averaged 0.5 too wide. PBE0 was nearer above. Beyond 6.5 eV both fell short. The DFT code gives the levels and the moments, and our own scripts find the band edges among them.", "caveats": ["Spin–orbit coupling, which is left out, may narrow this gap. In our tests on 207 iodides, pooled over methods from PBE and r²SCAN to hybrids and G₀W₀, it took 0.2 eV off the gap in the median, and up to 0.5."]}, "notes": ["The DFT code calculated the crystal as relaxed in r²SCAN+rVV10, with no atom moved, in r²SCAN0, which has 25% exact exchange at every range, with the rest of exchange and correlation from r²SCAN."], "values": {"band_gap_by_r²SCAN0_in_eV": 3.49}, "structure": {"cell": {"a": 7.37, "b": 21.858, "c": 7.665, "beta": 110.16}, "sites": [["Cs", "4b", 0, 0.1309, 0], ["Hg", "2a", 0.2257, 0, 0.5516], ["Hg", "4b", 0.3784, 0.1942, 0.6405], ["I", "2a", 0.3204, 0, 0.9272], ["I", "2a", 0.8759, 0, 0.2753], ["I", "4b", 0.0101, 0.3067, 1.0202], ["I", "4b", 0.4606, 0.3086, 0.4961], ["I", "4b", 0.4777, 0.0943, 0.4646]], "relaxed_in": "r²SCAN+rVV10", "starting_structure": "a calculated one from the Materials Project"}, "notes_on_the_results": {"notes": ["Band gap (r²SCAN0): 3.49 eV, direct, at Γ. Spin–orbit coupling, which is left out, may narrow this gap. In our tests on 207 iodides, pooled over methods from PBE and r²SCAN to hybrids and G₀W₀, it took 0.2 eV off the gap in the median, and up to 0.5. r²SCAN+rVV10's own gap is 2.03 eV, and direct."]}, "run_times": {"this_calculation": ["r²SCAN0 single point with band energies (13 atoms, 20 k-points, bands at 4 k-points): 81 s on 32 vCPUs (Intel Xeon)."]}}